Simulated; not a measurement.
{"molecule": "YCp3", "what": "How tris(cyclopentadienyl)yttrium ionises, takes up an electron and breaks into ions, in the gas", "formula": "C15H15Y", "ligands": {"Cp": "cyclopentadienyl"}, "about": "Each species is calculated as one molecule in vacuum, in its lowest form found. Molecules are chosen to fill series, and some have never been made.", "series": ["The ions of MCp3, in the gas", "The ions of YCp2X, in the gas", "The ions of YX3, in the gas", "The ions of YCpₙ, in the gas", "The ions of YCp₃₋ₙHₙ, in the gas", "The ions of YCp₃₋ₙ(SiH3)ₙ, in the gas", "The ions of YCp₃₋ₙBrₙ, in the gas", "The ions of YCp₃₋ₙ(SH)ₙ, in the gas", "Ions by the loss of Cp from MCp3, in the gas", "Ions by the loss of Cp from YCp2X, in the gas", "Ions by the loss of X from YCp2X, in the gas", "Ions by the loss of X from YX3, in the gas", "Ions by the loss of Cp from YCpₙ, in the gas"], "method": {"program": "PySCF 2.15.1, with density fitting. Our own code converges most of its orbitals, by direct minimisation, moves the atoms, and does some of its sums in a faster order.", "structures": "Relaxed in ωB97X-D3(BJ) and def2-TZVP (def2-SVP on C and H past 12 atoms), with core potentials beyond Kr, and with diffuse s and p functions for an anion. Differences of its forces gave the harmonic vibrations. Hirshfeld's charges and spins rest on spherical, spin-restricted Hartree–Fock atoms in their ground configurations, with fractional fillings.", "search": "A neutral's shapes, conformers and spins were searched with the learned potential OrbMol-v2, and then with DFT. Each ion was relaxed in its likely spins, first in def2-SVP, from the neutral's structure, from forms that the potential proposed and, with up to 8 atoms, from stretched and bent ones. It's the lowest form that any start reached, even if its bonds changed. Other isomers weren't searched for, and may lie lower.", "energies": "Differences of single points on those structures, with all electrons and scalar relativity (X2C), in x2c-TZVPPall with diffuse s, p and d functions (on H, x2c-TZVPall with a diffuse s). Each electronic state is the lowest found in ωB97X-D3(BJ), and the other methods start from it. Open shells are unrestricted, and so is a singlet where that was found to lower it. The main method is ωB97M-V, whose VV10 term is added after convergence, and B2GP-PLYP is a double hybrid. Each species has the spin that is lowest in ωB97M-V, unless all three other functionals put another lower. PBE0, and r²SCAN more so, tend to spread a hole or an extra electron too widely, which makes such ions too stable. An anion counts only if it holds its electron, in ωB97M-V and at its own structure, since the energy of one that doesn't depends on the basis.", "shared_terms": "Every method's value includes the same spin–orbit shift, from two-component X2C with Boettger's screening, in a split-valence basis, with 30% exact and 70% non-collinear Slater exchange, whose spin part is scaled where a transition metal's spin would otherwise change. In tests that scaling itself lowered a state by up to 0.14 eV (2% of an ionisation energy), and which states had it isn't recorded. The shift can also miss much of a degenerate level's lowering, which matters most in small radicals of heavy metals. Adiabatic values and thresholds are for 0 K, with the same unscaled zero-point energies. Vertical ones have none. An affinity is positive where the anion lies below the neutral.", "neutrals_whose_search_was_refined_in_PBE0-D3(BJ)_in_dft": ["YCp3", "YCp2", "Cp"]}, "checks_against_measurements": ["On 24 measured vertical ionisation energies of transition metals' compounds (d⁰ and d¹⁰ halides and oxides, metallocenes and two carbonyls), ωB97M-V is off by a mean of 0.22 eV (2.3%), which passes the limit of 5% that was set beforehand, as do its trends. It had no case like this one, so this counts as unchecked.", "On 23 measured adiabatic ionisation energies of transition metals' compounds (small oxides, carbonyls, Cp compounds and three monofluorides), ωB97M-V is off by a mean of 0.22 eV (2.9%), which passes the limit of 5% that was set beforehand, as do its trends. It had no case like this one, so this counts as unchecked.", "On 36 measured adiabatic electron affinities of transition metals' compounds (mostly oxides and carbonyls, with only two halides), ωB97M-V is off by a mean of 0.20 eV (9.8%), which passes the limit of 12% that was set beforehand, as do its trends. It had no case like this one, so this counts as unchecked.", "On 14 measured vertical detachment energies (two thirds of them of metal halides' closed-shell anions), ωB97M-V is off by a mean of 0.13 eV (2.7%), but that is too few to judge. It gave no value for 1 more. Its mean signed error is -2.0%, and its largest is 0.22 eV. Its differences between related molecules are 17% off, and 5 of the 5 that are clearly not zero have the right sign. The other methods' mean errors are PBE0-D3(BJ) 11.1% on 14, r²SCAN-D4 15.0% on 14, B2GP-PLYP-D3(BJ) 5.4% on 14, CCSD(T) 1.2% on 14.", "On 16 measured thresholds of dissociative ionisation (of halomethanes, three hydrides and three carbonyls), ωB97M-V is off by a mean of 0.25 eV (2.1%), which passes the limit of 3% that was set beforehand, as do its trends. It had no case like this one, so this counts as unchecked.", "Vertical affinities and the other thresholds have no check of their own."], "check_of_the_search": "120 of these molecules, of up to 25 atoms, were drawn at random and calculated again from other starts, with twice the search. Of 63 main-group ones, 59 kept their ionisation energies and adiabatic affinity within 0.05 eV (about 0.5% of an ionisation energy), and in 1 a value changed by over 0.2 eV or only one search found the ion. Of 57 with a transition metal, 54 kept their ionisation energies and adiabatic affinity within 0.05 eV (about 0.5% of an ionisation energy), and in none a value changed by over 0.2 eV or only one search found the ion.", "check_in_a_second_code": "Psi4 1.11 repeated ωB97M-V's single points for 56 small molecules drawn at random, from its own first guess and with no search for the electronic state. Of 99 adiabatic ionisation energies and affinities, 88 agree within 0.02 eV (about 0.2% of an ionisation energy, or 1% of an affinity), and 9 differ by over 0.1 eV. In 8 of those Psi4's total energies are the higher, as they would be if it stopped in a higher state. The median difference is 0.3 meV. ", "doubts": ["Some of these results are doubtful; see the notes after them."], "ionisation": {"vertical_ionisation_energy": {"eV": {"ωB97M-V": 7.3, "PBE0-D3(BJ)": 6.92, "r²SCAN-D4": 6.78, "B2GP-PLYP-D3(BJ)": 7.02}, "agreement": "They agree on its sign, and span 0.52 eV (7% of ωB97M-V's).", "of_which_eV": {"spin–orbit": 0.0}}, "adiabatic_ionisation_energy": {"eV": {"ωB97M-V": 7.17, "PBE0-D3(BJ)": 6.82, "r²SCAN-D4": 6.69, "B2GP-PLYP-D3(BJ)": 6.92}, "agreement": "They agree on its sign, and span 0.48 eV (7% of ωB97M-V's).", "of_which_eV": {"zero-point": -0.02, "spin–orbit": 0.0}}, "the_ion's_relaxation_from_the_neutral's_structure_in_ωB97M-V_eV": -0.1, "the_orbital_that_is_emptied_in_ωB97M-V": {"percent_on": {"C 2p": 98}, "rms_radius_Å": 2.9, "without_that_electron_it_is_a": "doublet"}}, "attachment": {"vertical_electron_affinity": {"eV": {"ωB97M-V": 0.05, "PBE0-D3(BJ)": 0.18, "r²SCAN-D4": 0.28, "B2GP-PLYP-D3(BJ)": -0.1}, "agreement": "They disagree on its sign, and span 0.38 eV.", "of_which_eV": {"spin–orbit": 0.0}}, "adiabatic_electron_affinity": {"eV": {"ωB97M-V": 0.25, "PBE0-D3(BJ)": 0.35, "r²SCAN-D4": 0.48, "B2GP-PLYP-D3(BJ)": 0.32}, "agreement": "They agree on its sign, and span 0.23 eV (92% of ωB97M-V's).", "of_which_eV": {"zero-point": 0.1, "spin–orbit": 0.0}}, "anion's_vertical_detachment_energy": {"eV": {"ωB97M-V": 0.18, "PBE0-D3(BJ)": 0.3, "r²SCAN-D4": 0.4, "B2GP-PLYP-D3(BJ)": 0.25}, "agreement": "They agree on its sign, and span 0.22 eV (122% of ωB97M-V's).", "of_which_eV": {"spin–orbit": 0.0}}, "the_ion's_relaxation_from_the_neutral's_structure_in_ωB97M-V_eV": -0.1, "the_extra_electron's_orbital_in_the_relaxed_anion_in_ωB97M-V": {"percent_on": {"Y 4d": 56, "C 2p": 17, "Y 5s": 16, "beyond the free atoms' filled and partly filled shells": 11}, "rms_radius_Å": 2.4, "without_that_electron_it_is_a": "singlet"}}, "breaking": {"a_threshold_is": "The least energy that an electron has to bring, for two parts at rest in their lowest forms. An ion can appear later than that, since no barrier or rate of breaking is calculated, and attachment happens only at the molecule's resonances, which aren't calculated either. A negative threshold means that the step gives out energy. To break a bond into neutrals or an ion pair, an electron usually has to excite the molecule first, which can take several eV more than the energy given. Only the breaks that are listed were calculated, and another, such as one within a ligand or the loss of H2 or HX, may need less.", "breaks": [{"parts": [{"species": "YCp2", "name": "bis(cyclopentadienyl)yttrium", "spins": {"YCp2": "doublet", "YCp2⁺": "singlet", "YCp2⁻": "singlet"}, "in_ωB97M-V_eV": {"adiabatic ionisation energy": 4.67, "adiabatic electron affinity": 0.31}}, {"species": "Cp", "name": "cyclopentadienyl radical", "spins": {"Cp": "doublet", "Cp⁺": "triplet", "Cp⁻": "singlet"}, "in_ωB97M-V_eV": {"adiabatic ionisation energy": 8.32, "adiabatic electron affinity": 1.78}}], "thresholds": [{"bond dissociation energy at 0 K": "YCp3 → YCp2 + Cp", "eV": {"ωB97M-V": 4.17, "PBE0-D3(BJ)": 3.95, "r²SCAN-D4": 3.89, "B2GP-PLYP-D3(BJ)": 4.24}, "agreement": "They agree on its sign, and span 0.35 eV (8% of ωB97M-V's).", "of_which_eV": {"zero-point": -0.19, "spin–orbit": 0.0}}, {"dissociative ionisation": "e⁻ + YCp3 → YCp2⁺ + Cp + 2 e⁻", "eV": {"ωB97M-V": 8.84, "PBE0-D3(BJ)": 8.66, "r²SCAN-D4": 8.67, "B2GP-PLYP-D3(BJ)": 8.96}, "agreement": "They agree on its sign, and span 0.30 eV (3% of ωB97M-V's).", "of_which_eV": {"zero-point": -0.17, "spin–orbit": 0.0}, "dissociation_energy_of_YCp3⁺_into_these_in_ωB97M-V_eV": 1.67}, {"dissociative ionisation": "e⁻ + YCp3 → YCp2 + Cp⁺ + 2 e⁻", "eV": {"ωB97M-V": 12.49, "PBE0-D3(BJ)": 12.19, "r²SCAN-D4": 12.08, "B2GP-PLYP-D3(BJ)": 12.43}, "agreement": "They agree on its sign, and span 0.41 eV (3% of ωB97M-V's).", "of_which_eV": {"zero-point": -0.11, "spin–orbit": 0.0}, "dissociation_energy_of_YCp3⁺_into_these_in_ωB97M-V_eV": 5.31}, {"dissociative attachment": "e⁻ + YCp3 → YCp2⁻ + Cp", "eV": {"ωB97M-V": 3.86, "PBE0-D3(BJ)": 3.56, "r²SCAN-D4": 3.41, "B2GP-PLYP-D3(BJ)": 3.92}, "agreement": "They agree on its sign, and span 0.51 eV (13% of ωB97M-V's).", "of_which_eV": {"zero-point": -0.24, "spin–orbit": -0.01}, "dissociation_energy_of_YCp3⁻_into_these_in_ωB97M-V_eV": 4.11}, {"dissociative attachment": "e⁻ + YCp3 → YCp2 + Cp⁻", "eV": {"ωB97M-V": 2.39, "PBE0-D3(BJ)": 2.21, "r²SCAN-D4": 2.2, "B2GP-PLYP-D3(BJ)": 2.41}, "agreement": "They agree on its sign, and span 0.21 eV (9% of ωB97M-V's).", "of_which_eV": {"zero-point": -0.19, "spin–orbit": 0.0}, "dissociation_energy_of_YCp3⁻_into_these_in_ωB97M-V_eV": 2.64}, {"ion pair": "e⁻ + YCp3 → YCp2⁺ + Cp⁻ + e⁻", "eV": {"ωB97M-V": 7.06, "PBE0-D3(BJ)": 6.93, "r²SCAN-D4": 6.98, "B2GP-PLYP-D3(BJ)": 7.13}, "agreement": "They agree on its sign, and span 0.20 eV (3% of ωB97M-V's).", "of_which_eV": {"zero-point": -0.17, "spin–orbit": 0.0}}]}], "notes": ["In ωB97M-V the lowest dissociative ionisation here is e⁻ + YCp3 → YCp2⁺ + Cp + 2 e⁻, at 8.84 eV. It's the lowest in the other methods too.", "In ωB97M-V the lowest dissociative attachment here is e⁻ + YCp3 → YCp2 + Cp⁻, at 2.39 eV. It's the lowest in the other methods too."]}, "structures": [{"species": "YCp3", "spin": "singlet", "in_ωB97X-D3(BJ)": {"parts": [{"part": "Y", "count": 1, "Hirshfeld_charge_e": 0.56}, {"part": "Cp", "count": 3, "distances_Å": {"Y–C": [2.644, 2.645, 2.658, 2.658, 2.695]}, "Hirshfeld_charge_e": -0.19}], "angles_degrees": {"Cp–Y–Cp": [120]}, "zero_point_energy_eV": 6.92, "atoms_Å": "Y 0.000 0.000 0.000; C 0.048 1.514 2.184; C -0.812 2.213 1.307; C -0.052 2.650 0.198; C 1.299 2.266 0.416; C 1.361 1.565 1.641; H -0.235 1.065 3.138; H -1.881 2.366 1.449; H -0.426 3.231 -0.647; H 2.138 2.481 -0.246; H 2.256 1.139 2.095; C -2.124 -0.520 -1.510; C -2.576 0.352 -0.482; C -2.515 -0.349 0.742; C -2.024 -1.656 0.475; C -1.818 -1.766 -0.919; H -2.075 -0.285 -2.575; H -2.917 1.378 -0.621; H -2.798 0.038 1.721; H -1.885 -2.452 1.210; H -1.464 -2.652 -1.444; C 1.245 -2.267 -0.548; C 2.127 -1.563 0.317; C 2.630 -0.447 -0.391; C 2.025 -0.425 -1.668; C 1.182 -1.566 -1.772; H 0.719 -3.191 -0.306; H 2.409 -1.861 1.328; H 3.340 0.284 -0.009; H 2.214 0.307 -2.456; H 0.599 -1.849 -2.648"}}, {"species": "YCp3⁺", "spin": "doublet", "⟨S²⟩_in_ωB97M-V": 0.77, "starts_relaxed": {"by the learned potential": 28, "by DFT": 2}, "in_ωB97X-D3(BJ)": {"parts": [{"part": "Y", "count": 1, "Hirshfeld_charge_e": 0.54, "Hirshfeld_spin": -0.03}, {"part": "Cp", "count": 2, "distances_Å": {"Y–C": [2.622, 2.622, 2.63, 2.63, 2.636]}, "Hirshfeld_charge_e": 0.15, "Hirshfeld_spin": 0.33}, {"part": "Cp", "count": 1, "distances_Å": {"Y–C": [2.63, 2.63, 2.637, 2.637, 2.647]}, "Hirshfeld_charge_e": 0.17, "Hirshfeld_spin": 0.37}], "angles_degrees": {"Cp–Y–Cp": [120, 121]}, "zero_point_energy_eV": 6.899, "atoms_Å": "Y 0.000 0.000 0.000; C 0.075 1.451 2.182; C -0.793 2.154 1.296; C -0.021 2.615 0.190; C 1.316 2.240 0.411; C 1.376 1.515 1.652; H -0.211 1.006 3.137; H -1.845 2.372 1.474; H -0.393 3.213 -0.643; H 2.168 2.507 -0.215; H 2.281 1.139 2.130; C -2.084 -0.482 -1.519; C -2.551 0.369 -0.502; C -2.494 -0.350 0.743; C -1.993 -1.637 0.479; C -1.760 -1.737 -0.924; H -2.042 -0.251 -2.584; H -2.944 1.377 -0.640; H -2.838 0.018 1.710; H -1.868 -2.442 1.206; H -1.474 -2.641 -1.460; C 1.232 -2.267 -0.543; C 2.088 -1.567 0.322; C 2.584 -0.428 -0.381; C 1.985 -0.408 -1.676; C 1.168 -1.545 -1.789; H 0.750 -3.222 -0.334; H 2.383 -1.874 1.326; H 3.353 0.255 -0.025; H 2.186 0.323 -2.461; H 0.630 -1.861 -2.683"}}, {"species": "YCp3⁻", "spin": "doublet", "⟨S²⟩_in_ωB97M-V": 0.75, "starts_relaxed": {"by the learned potential": 28, "by DFT": 2}, "in_ωB97X-D3(BJ)": {"parts": [{"part": "Y", "count": 1, "Hirshfeld_charge_e": 0.38, "Hirshfeld_spin": 0.58}, {"part": "Cp", "count": 3, "distances_Å": {"Y–C": [2.691, 2.691, 2.695, 2.714, 2.715]}, "Hirshfeld_charge_e": -0.46, "Hirshfeld_spin": 0.14}], "angles_degrees": {"Cp–Y–Cp": [120]}, "zero_point_energy_eV": 6.824, "atoms_Å": "Y 0.000 0.000 0.000; C 0.073 1.544 2.203; C -0.793 2.220 1.306; C -0.025 2.683 0.206; C 1.328 2.325 0.448; C 1.388 1.625 1.673; H -0.210 1.080 3.149; H -1.868 2.344 1.429; H -0.396 3.249 -0.650; H 2.166 2.519 -0.224; H 2.281 1.186 2.120; C -2.164 -0.510 -1.516; C -2.647 0.344 -0.489; C -2.588 -0.358 0.734; C -2.068 -1.655 0.479; C -1.830 -1.753 -0.917; H -2.102 -0.267 -2.577; H -2.963 1.380 -0.622; H -2.849 0.039 1.717; H -1.918 -2.443 1.218; H -1.440 -2.627 -1.437; C 1.288 -2.319 -0.575; C 2.138 -1.603 0.310; C 2.624 -0.468 -0.389; C 2.046 -0.459 -1.685; C 1.232 -1.618 -1.798; H 0.740 -3.230 -0.330; H 2.399 -1.897 1.327; H 3.308 0.281 0.008; H 2.224 0.279 -2.468; H 0.633 -1.889 -2.669"}}], "notes_on_the_results": {"doubts": ["In ωB97M-V, YCp2⁻ is a mixture of spins (⟨S²⟩ is 0.22, against 0.00 for a pure singlet), and no energy is corrected for that.", "In B2GP-PLYP-D3(BJ), YCp3⁻ at the neutral's structure slid away from the electronic state that it started in.", "YCp3⁻ holds its electron so weakly that more diffuse functions might bind it markedly more."]}, "run_times": ["ωB97X-D3(BJ) relaxations of a neutral species, with its vibrations, and its single points in four functionals and with spin–orbit coupling, and its ions at that structure, its Hartree–Fock orbitals and its dipole in small fields, in PySCF (31 atoms): 1,771 s on 32 vCPUs (AMD EPYC).", "search over the ions' shapes, conformers and spins, with the learned potential OrbMol-v2, 3 runs (10 to 31 atoms): 28 to 404 s each on 4 vCPUs (AMD EPYC).", "ωB97X-D3(BJ) relaxations of a cation, with its vibrations, and its single points in four functionals and with spin–orbit coupling, in PySCF (31 atoms): 2,332 s on 32 vCPUs (AMD EPYC).", "ωB97X-D3(BJ) relaxations of an anion, with its vibrations, and its single points in four functionals and with spin–orbit coupling, in PySCF (31 atoms): 11,306 s on 32 vCPUs (Intel Xeon).", "ωB97X-D3(BJ) relaxations of a neutral species, with its vibrations, and its single points in four functionals and with spin–orbit coupling, and its ions at that structure, its Hartree–Fock orbitals and its dipole in small fields, in PySCF (21 atoms): 1,751 s on 16 vCPUs (AMD EPYC).", "ωB97X-D3(BJ) relaxations of a cation, with its vibrations, and its single points in four functionals and with spin–orbit coupling, in PySCF (21 atoms): 705 s on 16 vCPUs (AMD EPYC).", "ωB97X-D3(BJ) relaxations of an anion, with its vibrations, and its single points in four functionals and with spin–orbit coupling, in PySCF (21 atoms): 2,711 s on 16 vCPUs (Intel Xeon).", "ωB97X-D3(BJ) relaxations of a neutral species, with its vibrations, and its single points in four functionals and with spin–orbit coupling, and its ions at that structure, its Hartree–Fock orbitals and its dipole in small fields, in PySCF (10 atoms): 519 s on 4 vCPUs (AMD EPYC).", "ωB97X-D3(BJ) relaxations of a cation, with its vibrations, and its single points in four functionals and with spin–orbit coupling, in PySCF (10 atoms): 537 s on 4 vCPUs (AMD EPYC).", "ωB97X-D3(BJ) relaxations of an anion, with its vibrations, and its single points in four functionals and with spin–orbit coupling, in PySCF (10 atoms): 441 s on 4 vCPUs (AMD EPYC)."]}